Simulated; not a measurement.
{"formula": "SrCa2MnBr8", "space_group": "P2/m", "property": "relaxed structure and formation energy", "method": {"name": "r²SCAN+U+rVV10 (U = 1.7 eV on Mn)", "program": "dft", "known_error": "On oxides and halides with a U in our tests, it missed measured formation enthalpies by 0.03 eV per atom and volumes by 2% on average. Its competing phases and elements may have used any of our builds. Put on one zero, their energies agreed within 0.13 meV per atom in nine of ten, but about one magnetic run in fifty ended in another state."}, "notes": ["A learned potential took the relaxation's first steps, and DFT finished it. No distortion of lower symmetry was looked for, except any that an order of spins or orbitals brings, so the crystal may be unstable against one.", "The hull is built from a list of measured and predicted phases of these elements, in the same method. Most of those were relaxed by a learned potential and then loosely by DFT, which in a few left the potential's cell as it was.", "The energies of the metals with a U, and of O₂, F₂ and Cl₂, each have a shift that is fitted to measured formation enthalpies.", "A label such as Br1 counts that element's sites, in the structure's order.", "Our list of phases has no other structure of this formula, so none was compared.", "Its gap is called direct or indirect in the zone of the magnetic cell, which is twice as large as the crystal's primitive cell and folds its bands.", "In our tests on five chlorides and bromides, the gap in r²SCAN with a U was up to 1.5 eV too narrow.", "r²SCAN+U+rVV10 can choose the wrong magnetic order, or give one to a crystal that really has none."], "caution": "Some of these results are doubtful; see the notes after them.", "structure": {"cell": {"a": 6.477, "b": 8.588, "c": 6.841, "beta": 90.38}, "sites": [["Sr", "1a", 0, 0, 0], ["Ca", "2l", 0.5, 0.2606, 0.5], ["Mn", "1b", 0, 0.5, 0], ["Br", "2m", 0.2634, 0, 0.6417], ["Br", "2n", 0.2446, 0.5, 0.6691], ["Br", "4o", 0.2411, 0.276, 0.1537]], "relaxed_in": "r²SCAN+U+rVV10 (U = 1.7 eV on Mn)", "before_relaxation": {"source": "a calculated one from the Alexandria database", "space_group": "P2/m", "cell": {"a": 6.644, "b": 8.712, "c": 6.939, "beta": 90.55}, "sites": [["Sr", "1a", 0, 0, 0], ["Ca", "2l", 0.5, 0.2618, 0.5], ["Mn", "1b", 0, 0.5, 0], ["Br", "2m", 0.2786, 0, 0.6542], ["Br", "2n", 0.2581, 0.5, 0.679], ["Br", "4o", 0.2256, 0.2783, 0.1629]]}}, "values": {"formation_energy_eV_per_atom": -2.031, "energy_above_hull_meV_per_atom": 39, "band_gap_eV": 4.45, "gap_is_direct": false, "least_direct_gap_eV": 4.48, "density_g_per_cm3": 3.76, "volume_Å3_per_atom": 31.71, "magnetic_order": "antiferromagnetic", "kind_of_order_is_decided_in_this_method": false, "net_moment_μB_per_formula_unit": 0.0, "dimensions_of_bonding": 3, "is_polar": false, "nearest_neighbours_Å": {"Mn–Br": 2.69, "Ca–Br": 2.88, "Sr–Br": 3.0}, "neighbours": {"Sr": "6 Br (2 at 3.00 and 4 at 3.02 Å) [SrBr₆ octahedron, angles 77 to 103°]", "Ca": "6 Br (2 at 2.88, 2 at 2.89 and 2 at 2.90 Å) [CaBr₆ octahedron, angles 78 to 96°]", "Mn": "6 Br (4 at 2.69 and 2 at 2.77 Å) [MnBr₆ octahedron]", "Br1": "2 Ca at 2.88 Å and 1 Sr at 3.00 Å", "Br2": "1 Mn at 2.77 Å and 2 Ca at 2.89 Å", "Br3": "1 Mn at 2.69 Å, 1 Ca at 2.90 Å and 1 Sr at 3.02 Å"}, "lowest_mixture_of_other_formulas": [{"formula": "CaBr2", "space_group": "R-3m", "share_of_atoms": 0.5, "formation_energy_eV_per_atom": -2.298, "structure_is_from": "Alexandria"}, {"formula": "Sr2MnBr6", "space_group": "P2_1/c", "share_of_atoms": 0.375, "formation_energy_eV_per_atom": -2.037, "structure_is_from": "Alexandria"}, {"formula": "MnBr2", "space_group": "P-3m1", "share_of_atoms": 0.125, "formation_energy_eV_per_atom": -1.26}], "energy_above_that_mixture_meV_per_atom": 39}, "notes_on_the_results": {"notes": ["The lowest orders that were compared lie within 1 meV per magnetic atom of each other, so in this method the crystal would order only below about 10 K, if at all, unless other pairs of spins couple more strongly.", "Through its 6 Br, Sr shares edges with 2 Mn, and corners with 8 Ca. Through its 6 Br, Ca shares edges with 2 Ca, and corners with 4 Sr and 4 Mn. Through its 6 Br, Mn shares edges with 2 Sr, and corners with 8 Ca.", "The formation energy is relative to fcc Sr (ferromagnetic in r²SCAN+rVV10, unlike the real metal; the moments lower that metal by about 8 meV per Sr atom), fcc Ca, Mn's fitted energy and solid Br₂.", "The CaBr₂ in the mixture lies 7 meV per atom below a measured form, which is in space group Pnnm (COD 4031227).", "The magnetic order is undecided, since the lowest states are too close to rank with confidence.", "The gap depends on the order: in r²SCAN+U+rVV10 and on the same k-points, another state, with a net moment of 5.0 μB per formula unit, has a gap that is 0.19 eV narrower.", "Occupations of the d shells' natural orbitals, out of 1 for each spin, with U = 1.7 eV on Mn: Mn, majority 1.00 × 5 and minority 0.10, 0.08, 0.02 × 3."]}, "run_times": {"relaxation_and_ground_state": ["The learned potential PET-OMat, first guess at the structure, which DFT may not use (12 atoms): 11 s on 4 vCPUs (AMD EPYC).", "r²SCAN+U+rVV10 single point, 5 runs (12 atoms, spin-polarised): from 23 s (24 k-points) to 26 s (32 k-points, light settings) on 4 vCPUs (Intel Xeon), summing to 2.0 min.", "r²SCAN+U+rVV10 single point, 10 runs (spin-polarised): from 7 s (24 atoms, 18 k-points, light settings) to 44 s (24 atoms, 54 k-points) on 16 vCPUs, summing to 2.8 min.", "r²SCAN+U+rVV10 relaxation (12 atoms, 24 k-points, spin-polarised, 6 steps): 17 s on 16 vCPUs (Intel Xeon).", "r²SCAN+U+rVV10 single point with band energies, 3 runs (24 atoms, 54 k-points, spin-polarised): from 45 s (bands at 17 k-points) to 67 s (bands at 27 k-points) on 16 vCPUs (Intel Xeon), summing to 2.8 min.", "Together these used 1.7 vCPU-hours."]}}